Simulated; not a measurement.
{"formula": "Sr3ZnPdO6", "space_group": "R-3c", "property": "point defect", "of": {"defect": "Zn vacancy"}, "method": {"name": "HSE06 supercell at one k-point, with the atoms held where r²SCAN left them after a search in PBEsol, and corrected for its size", "program": "VASP 6.6.1, with our DFT code for the band gap and the permittivities, and pydefect 0.10.1 for the correction"}, "notes": ["Charges from +2 to −2 were calculated, in a supercell of 66 atoms whose images lie 9.6 Å apart. There, at one mean-value k-point, away from Γ, VASP relaxed 26 defect structures with PBEsol, and then, with r²SCAN, the best at each charge that the defect held. A relaxation stops, often at its first step in the second functional, once it is predicted to gain under 4 meV more in the first or 8 meV in the second, and that gain is counted. One that runs out of steps may have up to 50 meV left. The size correction (after Kumagai and Oba) uses a static permittivity of 13.1 to 14.1 by axis.", "VASP then ran HSE06 on six of the defect's structures and on the perfect cell, with the atoms held. Those are the states that were stable in r²SCAN or might become so, and the hybrid hasn't tested any other charge. The valence-band top is the perfect cell's highest level, moved by r²SCAN's step from its k-point to the true top, and the gap of 3.8 eV is HSE06's by our DFT code.", "The remaining notes are on the crystal's structure and ground state.", "The gap of an oxide of Zn, Cd, In or tetravalent Sn in r²SCAN is often half the real one."], "caution": "Some of these results are doubtful; see the notes after them.", "values": {"host_band_gap_eV": 3.83, "stable_charges": null, "transition_levels": [{"charges": "+2/+1", "above_valence_band_eV": 0.25, "below_conduction_band_eV": 3.57}, {"charges": "+1/0", "above_valence_band_eV": null, "below_conduction_band_eV": null}, {"charges": "0/-1", "above_valence_band_eV": null, "below_conduction_band_eV": null}, {"charges": "-1/-2", "above_valence_band_eV": 1.01, "below_conduction_band_eV": 2.82}]}, "structure": {"cell": {"a": 9.607, "c": 11.12}, "sites": [["Sr", "18e", 0.3658, 0, 0.25], ["Zn", "6a", 0, 0, 0.25], ["Pd", "6b", 0, 0, 0], ["O", "36f", 0.0211, 0.1731, 0.3871]], "relaxed_in": "r²SCAN", "starting_structure": "a guess, made by putting other elements into another crystal's structure, and relaxing or resizing it with learned potentials"}, "ground_state": {"method": "r²SCAN", "program": "our DFT code", "energy_above_hull_meV_per_atom": 0, "magnetic_order": "none"}, "notes_on_the_results": {"notes": ["The study in r²SCAN has these doubts. The closed shell at a charge of 0 came out unstable beside a stable open one, from whose structure it wasn't started. So a lower form or spin of it may have been missed, and its energy and levels aren't settled. The hybrid ran only on its structures, so a level beside a charge of 0 isn't settled here either.", "As the Fermi level rises through the gap, the defect's charge seems to go from +2 to +1, then 0, then −1, then −2. (+2/+1) lies 0.25 eV above the valence-band top and 3.57 eV below the conduction-band bottom. (+1/0) isn't settled, and came out 0.44 eV above the valence-band top and 3.39 eV below the conduction-band bottom. (0/−1) isn't settled, and came out 0.70 eV above the valence-band top and 3.12 eV below the conduction-band bottom. (−1/−2) lies 1.01 eV above the valence-band top and 2.82 eV below the conduction-band bottom.", "Counting from the valence-band top, the study from r²SCAN's energies, in the same gap, has (+1/−1) at 0.49 eV; (−1/−2) at 1.48 eV. Not all of that study's levels are settled.", "At a charge of −2, its 6 nearest O (at first 2.19 Å away) move about 0.2 Å outwards. At a charge of −1, with one unpaired electron and 80% of the atoms' spin on one O and one Pd, its 6 nearest O (at first 2.19 Å away) move about 0.2 Å outwards. At a charge of 0, its 6 nearest O (at first 2.19 Å away) move by up to 0.3 Å outwards and 0.6 Å inwards, and two O have formed a bond of 1.47 Å. At a charge of +1, with one unpaired electron and 73% of the atoms' spin on one O and one Pd, its 6 nearest O (at first 2.19 Å away) move by up to 0.3 Å outwards and 0.6 Å inwards, and two O have formed a bond of 1.47 Å. At a charge of +2, its 6 nearest O (at first 2.19 Å away) move by up to 0.3 Å outwards and 0.6 Å inwards, and 4 atoms have between them formed 2 O–O bonds of 1.47 Å.", "At a charge of 0, HSE06 leaves a force of 0.9 eV/Å, net of any in the perfect cell, on an atom, so that state might gain up to some tenths of an eV by relaxing.", "At a charge of 0 or above, the vacancy's holes can bond the anions around it in many ways. So further starting structures brought those anions together, or moved one towards the empty site. The most promising new structures, if any, were also relaxed in r²SCAN, and count where it finds them clearly lower. A still lower one isn't ruled out. That near the valence-band top, and at so high a charge, (+2/+1) may not lie in the gap at all, given the error of the correction for the cell's size.", "In the study in r²SCAN, the last hole at a charge of +2 is bound hardly more deeply, if at all, than one that traps itself in the perfect crystal, which gains perhaps 0.23 eV with its self-interaction avoided. So it may belong or pass to the host, and that charge may not be stable. In such a compound of Pd, HSE06's gap may be too wide as well as too narrow, and the levels' depths err with it."], "on_the_method": {"known_error": "This sort of defect wasn't checked systematically, but donors' levels deeper than 0.1 eV were 0.3 eV from measured ones on average, and anion vacancies' 0.5 eV."}}, "run_times": {"this_property": ["Our DFT code, r²SCAN single point (22 atoms, 32 k-points): 18 s on 4 vCPUs (Intel Xeon).", "Our DFT code, HSE06 single point with band energies (22 atoms, 32 k-points, bands at 1 k-point): 82 s on 16 vCPUs (Intel Xeon).", "Our DFT code, r²SCAN single point with band energies (22 atoms, 80 k-points, bands at 4 k-points): 24 s on 4 vCPUs (Intel Xeon).", "Our DFT code, r²SCAN DFPT Γ-point phonons, permittivity and Born charges with their ground state (22 atoms, 54 k-points, further k-points of its own for the field's response): 45 s on 16 vCPUs (AMD EPYC).", "pydefect, finite-size charge corrections, 35 runs: 1 to 6 s each on 4 vCPUs, summing to 1.7 min.", "Its runs, timed or not, include those on the perfect crystal, and the semilocal search for the defect's structures."]}}